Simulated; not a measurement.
{"step": "SiClN(CH3)2* → SiN(CH3)2* + Cl*", "face": "PtSi(011)", "about": "Part of a network of reactions for the thermal atomic layer deposition of PtSi on itself. The slab was cut from the crystal at rev-vdW-DF2's lattice (a = 5.657, b = 3.626, c = 5.967 Å), and is 8.2 Å thick, with its lowest 50% of atoms held and Si outermost. In rev-vdW-DF2 it had the lowest surface energy of 37 endings of 9 low-index faces that aren't polar, each in its smallest cell, at chemical potentials midway between those of the film's equilibria with its two neighbouring solids. In rev-vdW-DF2's tests of this slab with Cl, CO and an adatom, a finer k-mesh than the energies' moved an energy of adsorption by up to 0.02 eV (1.4%), and more held layers by 0.11 eV (9.7%), where the percentages are of those energies' mean size.", "method": "Plane-wave PAW DFT in our DFT code. rev-vdW-DF2 made the structures and vibrations, from starts that learned potentials proposed, and r²SCAN+rVV10, optB88-vdW and RPBE are single points on those structures. optB88-vdW is close kin to rev-vdW-DF2, so their agreement shows little, and RPBE has no dispersion, so it binds large fragments too weakly. A star marks what is adsorbed. Each fragment is alone in its cell on a clean face, where a film that grows is crowded and rough. Energies are electronic, with no zero-point energy unless they say so. The slab is Pt48Si48, with its lowest 48 atoms held, in a cell of 1.58 nm² by 25 Å, with a dipole correction. Its k-mesh is 2×2 shifted for structures and 2×2 shifted for energies, which are extrapolated from a Gaussian smearing of 0.2 eV. Each energy had a search for lower electronic states. rev-vdW-DF2's also tested for a magnet, and the other methods have spin only where it found one. Wavenumbers are with the slab held still, so by the reduced mass the stretch of a bond to one of its atoms is too low, by up to about half where that atom is much the lighter. Reactants and products are each at their lowest found, and apart, from runs that aren't among those timed here. Atoms count as bonded within 1.22 times the sum of their covalent radii plus 0.1 Å, and hollows of different stacking aren't told apart.", "search": "The learned potential PET-MAD began 18 scans and 40 guesses with the bonds half made, and refined the lowest, which it also tried at 24 other places. Another learned potential climbed from 32 copies of the lowest tops. DFT tried 5 of the lowest paths, and a lower one may exist. Moves between sites and conformers are taken to be faster than the step. One calculator jumped between all these structures, which is the likely cause of any warning on its trajectory's energy.", "known_errors": ["Against 15 barriers of small molecules on Ru, Rh, Ir and NiAl, derived from measurements (three are those of functionals that match molecular beams, one of them RPBE), the mean absolute error was 0.41 eV (46% of the mean size) in rev-vdW-DF2, 0.50 (55%) in r²SCAN+rVV10, 0.35 (39%) in optB88-vdW and 0.16 (18%) in RPBE. On average rev-vdW-DF2 put the 7 from the gas 0.56 eV (77%) too low, the 5 splittings on the surface 0.29 eV (31%) too low and the 3 recombinations 0.28 eV (22%) too high. In rev-vdW-DF2, 29 differences between them of over 0.2 eV (0.87 on average) were 58% off, and 86% had the right sign. So rev-vdW-DF2 missed our pass mark (0.2 eV and 25%, with differences under 50% off and 85% right in sign). RPBE met it. Trends between faces are barely tested. No measured case had a halogen, a precursor or a large ligand, or was on Mo or a silicide.", "A random 162 steps were searched again on PET-MAD alone, about three times as hard and from another seed. In rev-vdW-DF2 its top was over 0.1 eV lower (about 14% of a typical barrier) in 24, and that much higher in 11. Only 10 of the lower ones were converged saddles that lead to the products, and those were at most 0.5 eV lower.", "As a test of the program alone, VASP made r²SCAN+rVV10 single points on the same structures for 1099 steps of smaller fragments without spin. Its barriers differed from our DFT code's by a mean 0.004 eV (0.6% of their mean size), and by at most 0.03."], "outcome": "The top is a saddle that was converged on DFT's forces, with a negative curvature along its mode. DFT relaxations from its two sides gave the structures before and after it. Those could stop at 0.05 eV/Å, so either may be a shelf and no true minimum.", "top_above_the_reactants_eV": {"rev-vdW-DF2": 0.77, "r²SCAN+rVV10": 0.88, "optB88-vdW": 0.74, "RPBE": 0.65, "range": "0.23 eV, 30% of their mean size (0.14 eV without RPBE)"}, "reaction_energy_eV": {"rev-vdW-DF2": -0.18, "r²SCAN+rVV10": -0.14, "optB88-vdW": -0.21, "RPBE": -0.15, "range": "0.07 eV, 41% of their mean size (0.07 eV without RPBE)", "signs": "agree"}, "rates": {"about": "By transition-state theory, at kT/h over the highest in free energy of the top and the two sides, with no tunnelling, diffusion or count of equivalent paths. Where two fragments meet, a constant is per site, and is to be multiplied by both coverages. The adsorbate's atoms vibrate harmonically on a rigid slab, with imaginary modes and those under 50 cm⁻¹ raised to that, which understates the entropy of what is loosely bound.", "°C": [200, 300, 400], "forward": {"rev-vdW-DF2_zero_point_change_to_the_top_eV": -0.05, "rev-vdW-DF2_prefactor_over_the_top_at_300_°C_per_s": "4.5e+13", "log10_rate_constant_per_s": {"rev-vdW-DF2": [5.9, 7.3, 8.3], "r²SCAN+rVV10": [4.7, 6.3, 7.5], "optB88-vdW": [6.2, 7.6, 8.5], "RPBE": [7.2, 8.4, 9.2], "range": [2.5, 2.1, 1.7], "range_without_RPBE": [1.5, 1.3, 1.0]}}, "backward": {"rev-vdW-DF2_zero_point_change_to_the_top_eV": -0.01, "rev-vdW-DF2_prefactor_over_the_top_at_300_°C_per_s": "2.0e+13", "log10_rate_constant_per_s": {"rev-vdW-DF2": [3.2, 5.0, 6.3], "r²SCAN+rVV10": [2.5, 4.4, 5.8], "optB88-vdW": [3.3, 5.1, 6.3], "RPBE": [4.9, 6.4, 7.4], "range": [2.4, 2.0, 1.6], "range_without_RPBE": [0.8, 0.7, 0.5]}}}, "in_rev-vdW-DF2": {"apart": {"SiClN(CH3)2*": "N to 1 Si; Si to 1 Pt and 2 Si", "SiN(CH3)2*": "N to 1 Si; Si to 1 Pt and 1 Si", "Cl*": "Cl to 1 Si"}, "along_the_path": {"before": {"eV_against_the_top_on_the_structures_mesh": -0.15, "parting_Si10–Cl11_Å": 2.11, "bonded": "Si to 1 Pt and 1 Si"}, "top": {"eV_against_the_top_on_the_structures_mesh": 0.0, "parting_Si10–Cl11_Å": 2.54, "bonded": "Si to 1 Pt and 1 Si; Cl to 1 Si"}, "after": {"eV_against_the_top_on_the_structures_mesh": -0.84, "parting_Si10–Cl11_Å": 4.11, "bonded": "Si to 2 Pt and 1 Si; Cl to 1 Si"}}, "at_the_top": {"bonds_to_the_slab_Å": {"Si10–Si(s)": [2.31], "Si10–Pt(s)": [2.34], "Cl11–Si(s)": [2.26]}, "own_bonds_Å": {"C1–N5": 1.46, "N5–C6": 1.46, "N5–Si10": 1.69, "Si10–Cl11": 2.54}, "bader_charge_e": 0.1, "bader_charges_e": {"C1": 0.34, "N5": -1.49, "C6": 0.34, "Si10": 1.47, "Cl11": -0.68}, "work_function_eV": {"clean": 5.07, "with_it": 4.38}, "d_band_centre_of_the_bonded_atoms_when_clean_eV": -3.28, "largest_move_of_a_slab_atom_Å": 0.22, "wavenumbers_cm-1": "56i 52 69 85 92 114 157 186 204 206 252 288 356 382 703 979 1051 1072 1120 1153 1281 1398 1415 1423 1428 1440 1464 2903 2905 2953 2959 3006 3014", "structure_Å": "C1 0.00 0.00 3.16; H2 -1.02 0.39 3.02; H3 0.22 -0.04 4.24; H4 0.03 -1.02 2.76; N5 0.97 0.85 2.48; C6 1.04 2.23 2.96; H7 1.76 2.81 2.36; H8 0.05 2.72 2.88; H9 1.36 2.25 4.01; Si10 1.91 0.29 1.19; Cl11 4.25 0.77 2.06; Pt(s) 2.28 0.89 -1.04; Si(s) 2.15 -1.71 0.06; Si(s) 4.57 1.01 -0.17"}}, "run_times": ["a search for a fragment's poses with the learned potential PET-MAD (107 atoms): 746 s on 16 vCPUs (AMD EPYC).", "a search for a step's saddles with the learned potential PET-MAD (107 atoms): 897 s on 16 vCPUs (AMD EPYC).", "rev-vdW-DF2 search for a saddle and its ends in our DFT code, with the learned potential PET-MAD choosing the steps, 2 runs (107 atoms): 966 to 1,239 s each on 16 vCPUs (AMD EPYC).", "rev-vdW-DF2 relaxation of a slab in our DFT code (96 atoms): 43 s on 16 vCPUs (AMD EPYC).", "rev-vdW-DF2 single point on a slab in our DFT code, with a search for lower electronic states, 3 runs (96 to 107 atoms): 25 to 1,256 s each on 16 vCPUs (AMD EPYC, Intel Xeon).", "r²SCAN+rVV10 single point on a slab in our DFT code, with a search for lower electronic states, 2 runs (96 to 107 atoms): 137 to 151 s each on 16 vCPUs (AMD EPYC).", "optB88-vdW single point on a slab in our DFT code, with a search for lower electronic states, 2 runs (96 to 107 atoms): 42 to 53 s each on 16 vCPUs (AMD EPYC).", "RPBE single point on a slab in our DFT code, with a search for lower electronic states, 2 runs (96 to 107 atoms): 25 to 33 s each on 16 vCPUs (AMD EPYC).", "searches for saddles and their ends with a learned potential, and not DFT (107 atoms): 44 s on one shared H100.", "rev-vdW-DF2 force constants of an adsorbate by finite differences in our DFT code, 2 runs (107 atoms): 921 to 943 s each on 16 vCPUs (AMD EPYC)."]}